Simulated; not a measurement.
{"formula": "Ga3AsTeSe2", "space_group": "Cm", "property": "Bader charges", "method": {"name": "r²SCAN+rVV10, with Bader's analysis of the density", "program": "our DFT code", "known_error": "In our tests on over 100 crystals, our DFT code's and VASP's mean charges of an element differed by 0.01 e in the median, and by about 0.3 e at most, in perchlorates, where our DFT code's match a calculation with all the electrons."}, "notes": ["Sites are numbered by element in the order of the structure's list, and are given only where an element's atoms differ by 0.05 e or more.", "A Bader charge is not an oxidation state: in a salt it's usually smaller, and in an alloy it also counts how the atoms share the space.", "Our own script averages the atoms' charges, and gives any maximum of the density on a bond between two like atoms of a non-metal or metalloid to those atoms.", "The values leave out spin–orbit coupling."], "caution": "The crystal's structure or ground state is in some doubt; see the notes after the results.", "values": {"mean_charges_e": {"Ga": 0.86, "As": -0.74, "Te": -0.4, "Se": -0.72}, "charges_of_unlike_sites_e": {"Ga1": 0.92, "Ga2": 0.81, "Ga3": 0.87}, "mean_basin_volumes_Å3": {"Ga": 16.1, "As": 28.7, "Te": 35.8, "Se": 32.6}}, "structure": {"cell": {"a": 13.237, "b": 3.976, "c": 6.844, "beta": 98.49}, "sites": [["Ga", "2a", 0, 0, 0], ["Ga", "2a", 0.2351, 0, 0.7787], ["Ga", "2a", 0.4878, 0, 0.5057], ["As", "2a", 0.4241, 0, 0.8233], ["Te", "2a", 0.6863, 0, 0.53], ["Se", "2a", 0.1786, 0, 0.0853], ["Se", "2a", 0.9208, 0, 0.3093]], "relaxed_in": "r²SCAN+rVV10", "starting_structure": "a calculated one, made by putting other elements into a structure from the Materials Project or the Crystallography Open Database and relaxing it with the learned potential PET-OMat"}, "ground_state": {"method": "r²SCAN+rVV10", "program": "our DFT code", "energy_above_hull_meV_per_atom": 27, "magnetic_order": "none"}, "notes_on_the_results": {"notes": ["The remaining notes are on the crystal's structure and ground state.", "In r²SCAN+rVV10, a gap as narrow as this crystal's is often half the real one, or less."]}, "run_times": {"this_property": ["Our DFT code, r²SCAN+rVV10 single point with Bader charges (7 atoms, 240 k-points): 37 s on 4 vCPUs (AMD EPYC)."]}}